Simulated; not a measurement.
{"formula": "NaRu2P2", "space_group": "I4/mmm", "property": "optical response and colour of a metal", "method": {"name": "r²SCAN", "program": "dft", "known_error": "In our tests on 21 metals, its reflectance near 633 nm missed the measured one by 4 percentage points in the median, but by 19 to 28 in copper, TiN and AuAl₂, and in an earlier test by 38 in VN."}, "notes": ["The spectrum is that of independent particles, without local fields or spin–orbit coupling. The free electrons' damping isn't calculated, but taken as 0.1 eV. The transitions between bands are smeared by 0.1 eV, and their lifetimes, which would smooth peaks and dips, are left out.", "A reflectance is a flat surface's at normal incidence, and the colour is that of its mirror reflection in daylight. They and ε are means over polarisations. The film is free-standing and has that mean ε, and the sunlight is AM1.5G. The sphere is far smaller than the wavelength, and a value for a range is a mean over photon energy. The dip is the lowest clear local minimum from 390 to 750 nm, and its place is only rough.", "The lowest plasmon is taken as the first energy at which ε₁ rises through zero with an ε₂ under 2, or under 5 if that zero is sharp. The strongest peak of energy loss can lie far higher. Over 8 eV ε₁ often grazes zero, so the plasmon can be many eV wide, and another zero could have counted. Its energy hasn't been tested against measurement."], "values": {"unscreened_plasma_energy_of_free_electrons_eV": 4.08, "least_unscreened_plasma_energy_over_polarisations_eV": 3.87, "polarisation_of_plasmon_and_onset": "none, as they are those of the mean ε", "lowest_plasmon_eV": 20.97, "interband_onset_eV": null, "reflectance_percent": {"450 nm": 40, "550 nm": 45, "633 nm": 41, "650 nm": 41}, "permittivity_at_633_nm": {"ε1": 5.9, "ε2": 12}, "dip_in_reflectance": {"wavelength_nm": 450, "reflectance_percent": 40}, "interband_ε2": {"0.5 eV": 26, "0.75 eV": 14, "1 eV": 12, "1.25 eV": 14, "1.5 eV": 14, "2 eV": 12, "3 eV": 13, "5 eV": 9.5}, "colour_CIELAB": {"L*": 72, "a*": -6, "b*": 3, "C*": 7}, "sunlight_absorbed_by_an_opaque_piece_percent": 53, "daylight_through_a_10_nm_film_percent": 30, "width_of_hyperbolic_range_eV": 0.0, "absorption_of_a_small_sphere_in_water_um2_per_um3": {"400 to 700 nm": 16, "700 to 1350 nm": 8.0}, "mean_interband_ε2_from_800_to_2500_nm": 15}, "structure": {"cell": {"a": 4.033, "c": 9.509}, "sites": [["Na", "2a", 0, 0, 0], ["Ru", "4d", 0, 0.5, 0.25], ["P", "4e", 0, 0, 0.3691]], "relaxed_in": "r²SCAN", "starting_structure": "a calculated one, made by putting other elements into a structure from the Materials Project or the Crystallography Open Database and relaxing it with the learned potential PET-OMat"}, "ground_state": {"method": "r²SCAN", "program": "dft", "energy_above_hull_meV_per_atom": 0, "magnetic_order": "none"}, "notes_on_the_results": {"notes": ["The free electrons' plasma energy is 4.08 eV (4.2 across c and 3.9 along c). The mean ε₁ first rises through zero at 1.02 eV, but with an ε₂ of 13 that is too damped to count as a plasmon. The lowest zero that is sharp, or has little loss, is the plasmon at 20.97 eV.", "Up to 8 eV, the mean ε₂ of the transitions between bands has local peaks of 17 at 2.4 eV and 11 at 4.7 eV. It is already over 1 at 0.3 eV, the lowest energy that is looked at, so no onset is given. A clear window, in which it stays under 1 just above the plasmon, is looked for only where the plasmon lies under 5 eV.", "At 633 nm, depending on the polarisation, it reflects 39% across c and 44% along c, a contrast of 5 points.", "Between 0.5 and 5 eV, a small sphere of it in water absorbs with its most prominent peak at 3.32 eV, where its cross-section for each volume is 32 μm² per μm³ and ε is 0.38 + 3.9i. By 5 eV that cross-section has risen further, to 39. The sphere's plasmon needs ε₁ near −3.5 and a small ε₂.", "From 4.72 eV to 6.52 eV, ε₁ is negative for one polarisation and positive for another, and that is the widest of several such stretches. But to count as hyperbolic it has to be larger in size than ε₂ in both, and no such range is 0.05 eV wide. Within that stretch it comes nearest at 5.64 eV, where ε is −2.9 + 6.9i across c and 5.0 + 12i along c."]}, "run_times": {"this_property": ["r²SCAN single point with independent-particle optics (5 atoms, 864 k-points, 62 bands, k·p interpolation between the k-points): 50 s on 4 vCPUs (Intel Xeon)."]}}